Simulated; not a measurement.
{"formula": "La3SnO", "space_group": "Cmmm", "property": "orbital make-up of the electronic states", "method": {"name": "r²SCAN+rVV10, with Löwdin's projections of the states", "program": "our DFT code", "known_error": "In our tests on 61 crystals, our DFT code and VASP agreed within 0.05 eV on a centre and 1 point on a share nine times in ten, but another choice of orbitals often changes a share by 10 to 60% of itself, and typically moves a centre by 0.1 eV, or by 0.3 for an early metal's d and 0.7 for a metal's p."}, "notes": ["Our DFT code projects the states on free atoms' orbitals, made orthogonal by Löwdin's method, and our own script averages over energy, so counts and shares are approximate.", "A shell's centre is the mean energy of the middle 80% of its filled states, over all its element's atoms, and its marks are the means around their 10% and 90% points. Its count includes its share of the bonds, so a formally empty shell has one too.", "What a shell has below the lowest energy that is counted, as in the 2s bands of N, O and F, is left out, so its count can be short.", "Energies are from the Fermi level, and states are counted down to −12 eV, or −17 for Sn 5s. A shell may have gaps between its marks, so its centre is a mean and needn't be a level. Weight in a distant band can pull a mark far out, and the centre too.", "Densities of states are of both spins, and are converged to about 5%, except beside narrow peaks and in dips. Those at the Fermi level are averaged over about 0.1 eV, so beside a steep edge they take in its tail.", "The rest of the states lies in shells that aren't named, such as most elements' outer s, or in no orbital, as between the atoms. Most metals' empty p shells aren't projected on, so their neighbours' counts and shares take in part of that weight.", "The d shell of La is wide enough to take in part of the neighbours' states, so its weight in the filled states and at the Fermi level can be too high.", "The f shell of La is empty in the free atom, so its count is mixed in from other states, and its weight in the filled states and at the Fermi level depends much on the projection.", "These states are calculated without spin–orbit coupling, which would split Sn 5p."], "structure": {"cell": {"a": 6.972, "b": 15.233, "c": 4.901}, "sites": [["La", "4e", 0.25, 0.25, 0], ["La", "4g", 0.2475, 0, 0], ["La", "4j", 0, 0.363, 0.5], ["Sn", "4j", 0, 0.1324, 0.5], ["O", "4i", 0, 0.3771, 0]], "relaxed_in": "r²SCAN+rVV10", "starting_structure": "a calculated one from the Alexandria database"}, "values": {"filled_shells": {"La 5d": {"electrons_per_atom": 2.0, "centre_eV": -1.96, "lower_mark_eV": -6.2, "upper_mark_eV": -0.3}, "La 4f": {"electrons_per_atom": 0.2, "centre_eV": -2.04, "lower_mark_eV": -5.7, "upper_mark_eV": -0.1}, "Sn 5s": {"electrons_per_atom": 1.4, "centre_eV": -7.21, "lower_mark_eV": -7.6, "upper_mark_eV": -6.3}, "Sn 5p": {"electrons_per_atom": 2.8, "centre_eV": -1.97, "lower_mark_eV": -2.7, "upper_mark_eV": -1.0}, "O 2p": {"electrons_per_atom": 4.7, "centre_eV": -5.48, "lower_mark_eV": -6.1, "upper_mark_eV": -4.7}}, "states_at_the_fermi_level_per_eV_per_atom": 0.71, "mean_states_per_eV_per_atom_in_ranges_from_the_fermi_level": {"−1.5 to 0 eV": 0.56, "−0.3 to 0 eV": 0.67, "0 to 0.3 eV": 0.8, "0 to 1.5 eV": 1.14}, "shares_at_the_fermi_level_percent": {"La 5d": 74, "La 4f": 12, "Sn 5p": 6, "O 2p": 2, "the rest": 6}, "states_at_the_fermi_level_per_eV_per_atom_of_its_element": {"La 5d": 0.88, "La 4f": 0.14, "Sn 5s": 0.012, "Sn 5p": 0.23, "O 2p": 0.056}}, "ground_state": {"method": "r²SCAN+rVV10", "program": "our DFT code", "energy_above_hull_meV_per_atom": 58, "magnetic_order": "none"}, "notes_on_the_results": {"notes": ["Within 1.5 eV of the Fermi level the density of states, per eV and atom and averaged over about 0.1 eV, is highest (1.86) at the upper end of that range. Within 1.5 eV of the Fermi level it is lowest (0.24) at −1.10 eV.", "The remaining notes are on the crystal's structure and ground state.", "The crystal lies 58 meV per atom above another structure of this formula, one from Alexandria in space group Pm-3m."]}, "run_times": {"this_property": ["Our DFT code, r²SCAN+rVV10 single point with density of states (10 atoms, 252 k-points, 1,694-point k-mesh for the density of states): 39 s on 16 vCPUs (AMD EPYC)."]}}